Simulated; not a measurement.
{"formula": "C12H12Cl3N2Sb", "space_group": "P-1", "property": "effective masses", "method": {"name": "r²SCAN+rVV10 without spin–orbit coupling or phonons, as the bare bands' conductivity masses, averaged over each edge's carriers at 300 K", "program": "The DFT code and BoltzTraP2 26.3.1", "known_error": "We have no test on bands as narrow as its holes', whose masses depend strongly on the functional, and whose real carriers often hop as small polarons, while in our tests the electrons' masses of 12 semiconductors were 8% off HSE06's."}, "notes": ["A carrier's mass is the harmonic mean over directions.", "The distance to the next band is the least at one k-point, among the states within 0.1 eV of the edge.", "A density-of-states mass gives the effective density of states at 300 K, and can lie under the conductivity mass where a band isn't parabolic.", "Spin–orbit coupling on its heavy atoms can change the masses markedly.", "Coordinates of k are in the reciprocal axes of the conventional cell.", "The remaining notes are on the crystal's structure and ground state.", "The gap in r²SCAN+rVV10 is typically 20 to 30% too narrow, by our tests."], "structure": {"cell": {"a": 8.856, "b": 9.083, "c": 9.607, "alpha": 73.62, "beta": 74.04, "gamma": 76.96}, "sites": [["N", "2i", 0.0823, 0.0746, 0.2368], ["N", "2i", 0.2882, 0.2445, 0.7533], ["H", "2i", 0.0619, 0.4329, 0.2785], ["H", "2i", 0.1062, 0.7656, 0.6884], ["H", "2i", 0.1089, 0.3698, 0.8829], ["H", "2i", 0.2665, 0.5769, 0.8512], ["H", "2i", 0.2832, 0.9257, 0.1628], ["H", "2i", 0.3218, 0.419, 0.4012], ["H", "2i", 0.3186, 0.5247, 0.1294], ["H", "2i", 0.3454, 0.6735, 0.4157], ["H", "2i", 0.4685, 0.1125, 0.123], ["H", "2i", 0.4985, 0.2904, 0.3492], ["H", "2i", 0.4799, 0.1322, 0.624], ["H", "2i", 0.4903, 0.3859, 0.0854], ["C", "2i", 0.0212, 0.2132, 0.2689], ["C", "2i", 0.1153, 0.3229, 0.2491], ["C", "2i", 0.2305, 0.3655, 0.8167], ["C", "2i", 0.2401, 0.0395, 0.1868], ["C", "2i", 0.2788, 0.2903, 0.1937], ["C", "2i", 0.3184, 0.4802, 0.7987], ["C", "2i", 0.3414, 0.1439, 0.1643], ["C", "2i", 0.3821, 0.4086, 0.1692], ["C", "2i", 0.429, 0.4046, 0.3135], ["C", "2i", 0.438, 0.2319, 0.6732], ["C", "2i", 0.4661, 0.6584, 0.3496], ["C", "2i", 0.4737, 0.471, 0.7115], ["Sb", "2i", 0.0836, 0.0838, 0.783], ["Cl", "2i", 0.0477, 0.6914, 0.3826], ["Cl", "2i", 0.22, 0.814, 0.9548], ["Cl", "2i", 0.2635, 1.0027, 0.5698]], "relaxed_in": "r²SCAN+rVV10", "starting_structure": "a measured one from the Crystallography Open Database"}, "values": {"electron_mass_mₑ": 2.2, "electron_masses_by_direction_mₑ": {"at 16° from [110]": 1.4, "at 18° from [1−10]": 2.4, "at 8° from the normal to the ab plane": 4.8}, "electron_density_of_states_mass_mₑ": 2.3, "effective_density_of_conduction_states_at_300_K_per_cm3": 8.6e+19, "conduction_bottom_at": "zone-boundary point k = (0.5, 0.5, 0)", "distance_to_the_next_conduction_band_eV": 0.04, "hole_mass_mₑ": 4.8, "hole_masses_by_direction_mₑ": {"at 13° from [110]": 2.7, "at 15° from [1−10]": 5.2, "at 7° from the normal to the ab plane": 17}, "hole_density_of_states_mass_mₑ": 4.2, "effective_density_of_valence_states_at_300_K_per_cm3": 2.1e+20, "valence_top_at": "zone-boundary point k = (0.5, 0.5, 0)", "distance_to_the_next_valence_band_eV": 0.18}, "ground_state": {"method": "r²SCAN+rVV10", "program": "dft", "energy_above_hull_meV_per_atom": 190, "magnetic_order": "none"}, "run_times": {"this_property": ["r²SCAN+rVV10 single point with band energies, 5 runs (60 atoms, 12 k-points): from 19 s (bands at 42 k-points) to 77 s (bands at 320 k-points) on 16 vCPUs (AMD EPYC), summing to 4.4 min.", "BoltzTraP2, band interpolation and Boltzmann transport (60 atoms, 6 bands, 549 irreducible k-points): 5 s on 4 vCPUs (AMD EPYC).", "Together these used 71 vCPU-minutes."]}}